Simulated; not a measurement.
{"formula": "Hf2RhIrGe2", "space_group": "Pmc2_1", "property": "relaxed structure and formation energy", "method": {"name": "r²SCAN", "program": "dft", "known_error": "On alloys and other crystals with few anions or none in our tests, it missed measured formation enthalpies by 0.05 eV per atom and volumes by 1.5% on average. Its competing phases and elements may have used any of our builds. Put on one zero, their energies agreed within 0.13 meV per atom in nine of ten, but about one magnetic run in fifty ended in another state."}, "notes": ["A learned potential took the relaxation's first steps, and DFT finished it. No distortion of lower symmetry was looked for, except any that an order of spins or orbitals brings, so the crystal may be unstable against one.", "The values with spin–orbit coupling rest on a further run, with no atom moved. All the others leave it out.", "The hull is built from a list of measured and predicted phases of these elements, in the same method. Most of those were relaxed by a learned potential and then loosely by DFT, which in a few left the potential's cell as it was.", "In our tests the cohesive energies of 22 transition metals missed by 0.4 eV per atom on average, and a compound carries its elements' errors in proportion.", "The states at the Fermi level are averaged over about 0.1 eV.", "A label such as Hf1 counts that element's sites, in the structure's order.", "The formation energy is relative to hcp Hf, fcc Rh, fcc Ir and diamond Ge.", "Our list of phases has no other structure of this formula, so none was compared."], "structure": {"cell": {"a": 3.996, "b": 7.534, "c": 6.529}, "sites": [["Hf", "2a", 0, 0.0603, 0], ["Hf", "2b", 0.5, 0.4385, 0.0456], ["Rh", "2a", 0, 0.3158, 0.3732], ["Ir", "2b", 0.5, 0.1842, 0.673], ["Ge", "2a", 0, 0.3682, 0.7573], ["Ge", "2b", 0.5, 0.1342, 0.2894]], "relaxed_in": "r²SCAN", "before_relaxation": {"source": "a guess, made by putting other elements into another crystal's structure, and relaxing or resizing it with learned potentials", "space_group": "Pmc2_1", "cell": {"a": 4.004, "b": 7.54, "c": 6.492}, "sites": [["Hf", "2a", 0, 0.0584, 0], ["Hf", "2b", 0.5, 0.4397, 0.0449], ["Rh", "2a", 0, 0.3175, 0.3743], ["Ir", "2b", 0.5, 0.1842, 0.6727], ["Ge", "2a", 0, 0.3672, 0.7582], ["Ge", "2b", 0.5, 0.135, 0.288]]}}, "values": {"formation_energy_eV_per_atom": -0.918, "energy_above_hull_meV_per_atom": 0, "cohesive_energy_eV_per_atom": 6.43, "band_gap_eV": 0.0, "states_at_fermi_level_per_eV_per_atom": 0.62, "unenhanced_sommerfeld_coefficient_mJ_per_K2_per_mol_of_atoms": 1.46, "density_g_per_cm3": 13.47, "volume_Å3_per_atom": 16.38, "magnetic_order": "none", "formation_energy_with_spin_orbit_eV_per_atom": -0.918, "band_gap_with_spin_orbit_eV": 0.0, "states_at_fermi_level_with_spin_orbit_per_eV_per_atom": 0.62, "dimensions_of_bonding": 3, "is_polar": true, "nearest_neighbours_Å": {"Rh–Ge": 2.48, "Ir–Ge": 2.49, "Hf–Ge": 2.79}, "neighbours": {"Hf1": "5 Ge (3 at 2.81 and 2 at 2.83 Å), 4 Ir (2 at 2.94 and 2 at 3.07 Å), 2 Rh at 2.95 and 3.11 Å and 4 Hf (2 at 3.39 and 2 at 3.49 Å)", "Hf2": "5 Ge (1 at 2.79, 2 at 2.80 and 2 at 2.83 Å), 4 Rh (2 at 2.95 and 2 at 3.07 Å), 2 Ir at 2.96 and 3.10 Å and 4 Hf (2 at 3.39 and 2 at 3.49 Å)", "Rh": "4 Ge (2 at 2.48, 1 at 2.50 and 1 at 2.54 Å), 6 Hf (3 at 2.95, 2 at 3.07 and 1 at 3.11 Å) and 2 Ir at 2.97 Å [distorted cuboctahedron]", "Ir": "4 Ge (2 at 2.49, 1 at 2.52 and 1 at 2.53 Å), 6 Hf at 2.94 to 3.10 Å and 2 Rh at 2.97 Å [distorted cuboctahedron]", "Ge1": "2 Ir at 2.49 Å, 2 Rh at 2.50 and 2.54 Å and 5 Hf (2 at 2.80, 1 at 2.81 and 2 at 2.83 Å)", "Ge2": "2 Rh at 2.48 Å, 2 Ir at 2.52 and 2.53 Å and 5 Hf (1 at 2.79, 2 at 2.81 and 2 at 2.83 Å)"}, "shortest_distances_of_other_pairs_Å": {"Ge–Ge": 3.82, "Rh–Rh": 4.0, "Ir–Ir": 4.0}, "lowest_mixture_of_other_formulas": [{"formula": "HfIrGe", "space_group": "Pnma", "share_of_atoms": 0.5, "formation_energy_eV_per_atom": -0.895, "structure_is_from": "the Materials Project"}, {"formula": "HfRhGe", "space_group": "Pnma", "share_of_atoms": 0.5, "formation_energy_eV_per_atom": -0.935, "structure_is_from": "the Materials Project"}], "energy_above_that_mixture_meV_per_atom": -3}, "notes_on_the_results": {"notes": ["The relaxed crystal is itself among the listed phases, one built by analogy with a form of Ce₂RhIrGe₂.", "No lower state came from starting with parallel or opposed spins."]}, "run_times": {"relaxation_and_ground_state": ["The learned potential PET-MAD, first guess at the structure, which DFT may not use (12 atoms): 14 s on 4 vCPUs (AMD EPYC).", "r²SCAN single point, 8 runs (12 atoms): from 18 s (168 k-points, light settings) to 59 s (450 k-points) on 4 vCPUs (AMD EPYC), summing to 4.4 min.", "r²SCAN single point, 5 runs (spin-polarised, light settings): from 20 s (12 atoms, 168 k-points) to 44 s (24 atoms, 84 k-points) on 16 vCPUs (AMD EPYC), summing to 2.9 min.", "r²SCAN relaxation (12 atoms, 200 k-points, 6 steps): 23 s on 16 vCPUs (AMD EPYC).", "r²SCAN single point with band energies (12 atoms, 224 k-points, bands at 204 k-points): 33 s on 16 vCPUs (AMD EPYC).", "r²SCAN single point with density of states (12 atoms, 108 k-points, 864-point k-mesh for the density of states): 18 s on 16 vCPUs (AMD EPYC).", "r²SCAN+SOC single point with density of states (12 atoms, 108 k-points, 864-point k-mesh for the density of states): 74 s on 16 vCPUs (AMD EPYC).", "Together these used 1.7 vCPU-hours."]}}